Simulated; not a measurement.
{"formula": "Hf5Zr3", "space_group": "Pmm2", "property": "electric field gradients and quadrupole couplings", "method": {"name": "r²SCAN", "program": "dft", "known_error": "In our tests on 74 crystals, 83 quadrupole couplings of various elements lay typically 10% from the measured ones, and within 25% four times in five, though small ones can be far off."}, "notes": ["The gradients are for atoms at rest. Vzz is the tensor's principal value of largest size. A coupling is the size of eQVzz/h, for the isotope's tabulated quadrupole moment Q (Stone, IAEA, INDC(NDS)-0833, 2021). A site's number counts its element's sites in the structure's order.", "Spin–orbit coupling is left out, which can move the gradients at and beside Hf. In our tests it moved some heavy elements' by next to nothing, and Bi's in Bi₂Se₃ by over half."], "caution": "Some of these results are doubtful; see the notes after them.", "structure": {"cell": {"a": 3.215, "b": 5.073, "c": 11.165}, "sites": [["Hf", "1a", 0, 0, 0], ["Hf", "1a", 0, 0, 0.4934], ["Hf", "1b", 0, 0.5, 0.1656], ["Hf", "1c", 0.5, 0, 0.2463], ["Hf", "1d", 0.5, 0.5, 0.4111], ["Zr", "1b", 0, 0.5, 0.6602], ["Zr", "1c", 0.5, 0, 0.7473], ["Zr", "1d", 0.5, 0.5, 0.9161]], "relaxed_in": "r²SCAN", "starting_structure": "a calculated one from the Alexandria database"}, "values": {"sites": {"Hf1": {"Vzz_1e21_V_per_m2": 11.0, "asymmetry": 0.27, "Vzz_axis": "along b", "isotope": "177Hf", "quadrupole_coupling_size_MHz": 896, "highest_NQR_line_MHz": 191}, "Hf2": {"Vzz_1e21_V_per_m2": 9.16, "asymmetry": 0.47, "Vzz_axis": "along b", "isotope": "177Hf", "quadrupole_coupling_size_MHz": 747, "highest_NQR_line_MHz": 156}, "Hf3": {"Vzz_1e21_V_per_m2": 8.38, "asymmetry": 0.48, "Vzz_axis": "along b", "isotope": "177Hf", "quadrupole_coupling_size_MHz": 683, "highest_NQR_line_MHz": 143}, "Hf4": {"Vzz_1e21_V_per_m2": 9.09, "asymmetry": 0.04, "Vzz_axis": "along b", "isotope": "177Hf", "quadrupole_coupling_size_MHz": 741, "highest_NQR_line_MHz": 159}, "Hf5": {"Vzz_1e21_V_per_m2": 8.9, "asymmetry": 0.28, "Vzz_axis": "along b", "isotope": "177Hf", "quadrupole_coupling_size_MHz": 725, "highest_NQR_line_MHz": 154}, "Zr1": {"Vzz_1e21_V_per_m2": 5.48, "asymmetry": 0.32, "isotope": "91Zr", "quadrupole_coupling_size_MHz": 23.3, "highest_NQR_line_MHz": 6.87}, "Zr2": {"Vzz_1e21_V_per_m2": 6.13, "asymmetry": 0.17, "isotope": "91Zr", "quadrupole_coupling_size_MHz": 26.1, "highest_NQR_line_MHz": 7.78}, "Zr3": {"Vzz_1e21_V_per_m2": 4.75, "asymmetry": 0.16, "isotope": "91Zr", "quadrupole_coupling_size_MHz": 20.2, "highest_NQR_line_MHz": 6.03}}}, "ground_state": {"method": "r²SCAN", "program": "dft", "energy_above_hull_meV_per_atom": 23, "magnetic_order": "none"}, "notes_on_the_results": {"notes": ["At Zr1, Zr2 and Zr3, a coarser mesh of k-points may change the gradient by up to a quarter, or by 0.04 × 10²¹ V/m² where it is small."]}, "run_times": {"this_property": ["r²SCAN single point with electric field gradients, 2 runs (8 atoms): 27 s (1,008 k-points) and 53 s (2,160 k-points) on 16 vCPUs (AMD EPYC)."]}}